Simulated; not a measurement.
{"formula": "MgPd7As2Te2", "space_group": "I4/mmm", "property": "electric field gradients and quadrupole couplings", "method": {"name": "r²SCAN", "program": "dft", "known_error": "In our tests on 74 crystals, 83 quadrupole couplings of various elements lay typically 10% from the measured ones, and within 25% four times in five, though small ones can be far off."}, "notes": ["The gradients are for atoms at rest. Vzz is the tensor's principal value of largest size. A coupling is the size of eQVzz/h, for the isotope's tabulated quadrupole moment Q (Stone, IAEA, INDC(NDS)-0833, 2021). A site's number counts its element's sites in the structure's order.", "Spin–orbit coupling is left out, which can move the gradients at and beside Te. In our tests it moved some heavy elements' by next to nothing, and Bi's in Bi₂Se₃ by over half."], "caution": "Some of these results are doubtful; see the notes after them.", "values": {"sites": {"Mg": {"Vzz_1e21_V_per_m2": 0.02}, "Pd1": {"Vzz_1e21_V_per_m2": null}, "Pd2": {"Vzz_1e21_V_per_m2": null}, "Pd3": {"Vzz_1e21_V_per_m2": null}, "As": {"Vzz_1e21_V_per_m2": -7.56, "asymmetry": 0.0, "Vzz_axis": "along c (towards a neighbouring Pd)", "isotope": "75As", "quadrupole_coupling_size_MHz": 56.9, "highest_NQR_line_MHz": 28.4}, "Te": {"Vzz_1e21_V_per_m2": -14.6, "asymmetry": 0.0}}}, "structure": {"cell": {"a": 3.946, "c": 29.353}, "sites": [["Mg", "2a", 0, 0, 0], ["Pd", "2b", 0, 0, 0.5], ["Pd", "4e", 0, 0, 0.2997], ["Pd", "8g", 0, 0.5, 0.0685], ["As", "4e", 0, 0, 0.3828], ["Te", "4e", 0, 0, 0.2076]], "relaxed_in": "r²SCAN", "starting_structure": "a calculated one from the Alexandria database"}, "ground_state": {"method": "r²SCAN", "program": "dft", "energy_above_hull_meV_per_atom": 74, "magnetic_order": "none"}, "notes_on_the_results": {"notes": ["In 10²¹ V/m², Vzz comes out as −6.04 (asymmetry 0.00) at Pd1, −3.3 (asymmetry 0.00) at Pd2 and +2.67 (asymmetry 0.00) at Pd3. That isn't given as a value, since it's what is left of large parts that cancel, on which our codes have disagreed.", "By Löwdin's projections, As's p orbital along the axis of Vzz holds 1.22 electrons, and the two across it 1.11 each on average. These counts move charge from anions to cations, so they compare only between sites with like neighbours, and to about 0.03 electron. In our tests an imbalance of under 0.2 electron followed the gradient poorly.", "At Mg and Te, a coarser mesh of k-points may change the gradient by up to a quarter, or by 0.04 × 10²¹ V/m² where it is small.", "At Mg the asymmetry comes out as 0.00, and 25Mg's coupling and highest NQR line as 0.116 and 0.035 MHz. Only Vzz is given as a value, and it shows only that the gradient is near zero, since in a metal so small a one may be mostly the k-mesh's noise."]}, "run_times": {"this_property": ["r²SCAN single point with electric field gradients (12 atoms, 1,024 k-points): 13 s on 16 vCPUs (AMD EPYC).", "r²SCAN single point with electric field gradients (12 atoms, 400 k-points): 17 s on 4 vCPUs (AMD EPYC).", "r²SCAN single point (12 atoms, 400 k-points): 26 s on 4 vCPUs (AMD EPYC).", "Together these used 6.3 vCPU-minutes."]}}